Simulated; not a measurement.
{"formula": "PH2F3", "space_group": "Cmc2_1", "property": "band gap", "method": {"name": "HSE06, without phonons or spin–orbit coupling, but for the values that name the coupling", "program": "dft", "known_error": "In our tests on crystals of molecules or rare-gas atoms, HSE06's gap was 2 to 4.6 eV narrower than our G₀W₀'s and 3.8 narrower than one measured band gap, though 0.3 above one edge of absorption."}, "notes": ["HSE06's band edges were sought on its k-mesh, at points where the ground state's bands lie at or near their edges, and where its own levels pointed to a narrower gap. So a place that symmetry doesn't fix is usually taken from those bands, and is only rough.", "Coordinates of k are in the reciprocal axes of the conventional cell."], "values": {"band_gap_eV": 8.56, "gap_type": "indirect", "valence_top_at": "zone-boundary point k = (0, 1, 0)", "conduction_bottom_at": "near k = (0, 0.75, 0)", "least_direct_gap_eV": 8.6, "least_direct_gap_at": "near k = (0, 0.86, 0)", "band_gap_with_spin_orbit_eV": 8.56}, "structure": {"cell": {"a": 5.424, "b": 8.013, "c": 5.979}, "sites": [["P", "4a", 0, 0.1831, 0], ["H", "8b", 0.2282, 0.1078, 0.022], ["F", "4a", 0, 0.1381, 0.7305], ["F", "4a", 0, 0.2283, 0.2677], ["F", "4a", 0, 0.3731, 0.9409]], "relaxed_in": "r²SCAN+rVV10", "starting_structure": "a calculated one from the Materials Project"}, "ground_state": {"method": "r²SCAN+rVV10", "program": "dft", "energy_above_hull_meV_per_atom": 62, "band_gap_eV": 7.27, "magnetic_order": "none"}, "notes_on_the_results": {"notes": ["At their nearest, the two edges' k-points lie 0.20 Å⁻¹ apart.", "Spin–orbit coupling doesn't change the gap in r²SCAN on this structure, and so is taken not to change HSE06's.", "The remaining notes are on the crystal's structure and ground state.", "The crystal lies 62 meV per atom above another structure of this formula, one built by analogy with a form of AsCl₂F₃, in space group P4/n, made of separate PF₆ and PH₄ groups."]}, "run_times": {"this_property": ["HSE06 single point with band energies (12 atoms, 48 k-points, bands at 5 k-points): 13 s on 16 vCPUs (AMD EPYC).", "r²SCAN single point, 2 runs (12 atoms): 6 s (72 k-points) and 12 s (320 k-points) on 4 vCPUs (AMD EPYC).", "r²SCAN single point with band energies, 3 runs (12 atoms, 72 k-points): from 7 s (bands at 11 k-points) to 13 s (bands at 93 k-points) on 4 vCPUs (AMD EPYC), summing to 30 s.", "r²SCAN+SOC single point with band energies (12 atoms, 72 k-points, with a search for the band edges over many further k-points): 11 s on 16 vCPUs (AMD EPYC).", "Together these used 9.6 vCPU-minutes.", "Of these, the runs added for a study of the band edges with spin–orbit coupling (methods run: r²SCAN, r²SCAN+SOC) used 6.1 vCPU-minutes.", "A calculation may also rest on runs that weren't added for it."]}}